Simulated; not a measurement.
{"property": "adsorption energy", "adsorbate": "SiMe3(NHSiMe3)", "adsorbate_name": "hexamethyldisilazane", "adsorbate_formula": "C6H19NSi2", "surface": "a free monolayer of WSe₂", "series": ["Adsorption of trimethylsilyl compounds, Me3SiX, on a free monolayer of WSe₂, changing the group X", "Adsorption of SiMe3(NHSiMe3) on layered materials, changing the material"], "definition": "The energy of the slab with one adsorbate, less those of the relaxed clean slab and the free adsorbate, so that a negative one means binding. It has no zero-point, thermal or spin–orbit term.", "method": "Plane-wave PAW DFT, with a dipole correction and Gaussian smearing of 0.01 eV, extrapolated to none. r²SCAN+rVV10 relaxed the slabs at a cutoff of 570 eV with a shifted 2×2 mesh. rev-vdW-DF2, RPBE-D3, HSE06-D3 and ωB97M-V are self-consistent single points on those structures, at 510 eV (570 for ωB97M-V). D3 is the dftd3 library's, with zero damping for RPBE and Becke–Johnson damping for HSE06. The free adsorbate is in a box, at Γ, relaxed from a conformer that the learned potential OrbMol chose. The DFT code's cutoffs are the middle of a smooth edge, and its single points have its search for lower electronic states. The slab's runs have no spin, and that with the adsorbate was tested for a magnetic state.", "slab": "The sheet has the bulk crystal's lattice, and one atom is held so that it can't drift. Its cell has 32 Se and 16 W, and one adsorbate on one side, which is 0.66 per nm².", "search": "The learned potential PET-MAD with D3 and another learned potential proposed poses from 240 starts and 48 further moves. DFT took a few steps in 10 trials, and went on to relax 4. The search was for the whole molecule, and didn't look for its reactions, whose products may lie much lower. Starts were put in contact, so a barrier may lie between the gas and a structure here.", "known_errors": "Against 9 measured energies of hydrocarbons, N₂ and CO on graphite or graphene, r²SCAN+rVV10 passed our check. It missed them by 0.01 eV on average (3% of their mean), and changes between like cases by 0.02 eV (7%). The other methods' errors in the energies were 6% in rev-vdW-DF2 and 6% in RPBE-D3. None of those adsorbates had Si, so this case counts as unchecked. In 76 adsorptions of molecules on silicon and, less often, its oxide and nitride, mostly weak ones, the mean differences from our values corrected to CCSD(T) were 8% (0.05 eV) for r²SCAN+rVV10, 10% for rev-vdW-DF2, 12% for ωB97M-V, 15% for RPBE-D3 and 17% for HSE06-D3. In 70 random cases, two searches that were at least as thorough as this one differed by over 0.05 eV in five (by up to 1.2 eV, or about 50%), and in a sixth only one of them found a minimum with the molecule whole. So a lower structure is missed in a few per cent or more. In 25 cases, 1.3 to 2 times the area moved the energy by 0.02 eV on average (1%), and 0.19 at most. In 27 cases on nine crystalline faces, a slab half as thick again moved it by 0.01 eV on average (1%) and 0.08 at most, but on rutile TiO₂(110) the thickness moved it by up to 0.3 eV (12%).", "adsorption_energy_eV": {"r²SCAN+rVV10": -0.53, "rev-vdW-DF2": -0.51, "RPBE-D3": -0.7, "HSE06-D3": -0.92, "ωB97M-V": -0.66}, "agreement": "The 5 functionals agree on the sign. They span 0.41 eV, or 77% of r²SCAN+rVV10's value.", "log10_of_the_desorption_rate_per_s": {"about": "Only an estimate, which takes the binding energy for the barrier. Its prefactor of 1e16 per second is assumed, and could be off by two or three powers of ten. Each 0.1 eV of error in the energy is about another, and r²SCAN+rVV10 mostly binds too strongly, so the true rate is probably higher, and may lie outside the range. A reaction may come first.", "150 °C": {"r²SCAN+rVV10": 10, "range_over_the_functionals": [5, 10]}, "300 °C": {"r²SCAN+rVV10": 11, "range_over_the_functionals": [8, 12]}}, "in_r²SCAN+rVV10": {"geometry": {"about": "A bond here is a distance within 0.4 Å of the sum of two covalent radii, or 0.3 Å with H.", "binding": "No atom of it is within bonding distance of the surface, and it has no ordinary hydrogen bond.", "pair_that_comes_nearest_to_a_bond_ang": {"adsorbate H to surface Se": 2.96}, "height_of_its_lowest_C_over_the_outermost_Se_ang": 3.52, "largest_move_in_the_slab_but_for_H_ang": {"Se": 0.01}, "shortest_distance_to_its_periodic_images_ang": 5.54}, "parts_of_the_energy_eV": {"straining_the_slab": 0.0, "straining_the_adsorbate": 0.04, "between_its_periodic_images_without_the_slab": 0.0, "joining_the_two_in_those_shapes": -0.57}, "rVV10's_term_within_the_whole_eV": -0.46, "bader_charges_e": {"net_on_the_adsorbate's_atoms": -0.02}, "dipole_of_the_free_adsorbate_debye": 0.47, "shift_of_the_vacuum_level_on_adsorption_eV": 0.02, "structure": {"about": "In Å, from the slab's nearest atom, with z along the outward normal.", "cell_ang": [[13.2, 0.0, 0.0], [-6.6, 11.431, 0.0], [0.0, 0.0, 27.0]], "adsorbate": ["Si -1.58 -2.72 4.25", "C -3.26 -2.27 3.56", "H -3.22 -2.12 2.48", "H -4.00 -3.05 3.76", "H -3.64 -1.34 4.01", "C -1.04 -4.37 3.56", "H -0.91 -4.32 2.47", "H -1.79 -5.15 3.76", "H -0.09 -4.69 3.99", "C -1.74 -2.85 6.11", "H -2.15 -1.94 6.55", "H -0.77 -3.04 6.58", "H -2.41 -3.67 6.37", "C 1.52 0.64 3.55", "Si -0.13 0.11 4.23", "C -1.49 1.19 3.52", "C -0.14 0.33 6.09", "N -0.37 -1.56 3.81", "H 1.72 1.69 3.77", "H 1.56 0.53 2.46", "H 2.34 0.05 3.98", "H -1.56 1.06 2.44", "H -2.46 0.94 3.95", "H -1.30 2.25 3.72", "H 0.14 1.35 6.34", "H 0.57 -0.34 6.57", "H -1.12 0.14 6.53", "H 0.22 -1.86 3.05"], "nearest_atoms_of_the_slab": ["Se 0.00 0.00 0.00", "Se -1.65 -2.85 0.00", "Se 0.01 -5.72 0.00", "Se -1.65 2.87 0.00", "Se 3.31 0.00 0.00", "Se -4.95 -2.85 0.00", "Se -3.30 0.00 0.01", "Se 1.65 2.86 0.01", "Se 1.65 -2.85 0.01", "Se -3.29 -5.71 0.01"]}}, "orbital_levels_from_the_vacuum_eV": {"about": "A thin slab's edges differ from a thick crystal's, and may be those of either face. An empty level within 1.2 eV of the vacuum is left out.", "r²SCAN+rVV10": {"clean_slab_over_the_whole_zone": {"highest_filled": -5.35, "lowest_empty": -3.65}, "free_adsorbate": {"highest_filled": -5.75}, "clean_slab_on_the_mesh": {"highest_filled": -5.4, "lowest_empty": -3.58}, "with_the_adsorbate_on_the_mesh": {"highest_filled": -5.42, "lowest_empty": -3.6, "shares_of_those_on_the_adsorbate": [0.0, 0.0]}}, "HSE06": {"clean_slab_over_the_whole_zone": {"highest_filled": -5.48, "lowest_empty": -3.44}, "free_adsorbate": {"highest_filled": -6.41}, "clean_slab_on_the_mesh": {"highest_filled": -5.54, "lowest_empty": -3.36}, "with_the_adsorbate_on_the_mesh": {"highest_filled": -5.58, "lowest_empty": -3.4, "shares_of_those_on_the_adsorbate": [0.0, 0.0]}}}, "runs_below": "They are those on the slab with its adsorbate, and any that ran out of memory. The references' had like inputs, and are left out with their warnings. The first steps were stopped after six on purpose, which the DFT code can call a failure.", "run_times": ["run in the DFT code that needed more memory, 3 runs: 43 to 1,900 s each on 8 vCPUs (AMD EPYC, Intel Xeon).", "relaxations with a learned potential, and not DFT (76 atoms): 53 s on one shared H100.", "search for poses with the learned potential PET-MAD-S 1.6.0 and D3 (76 atoms): 770 s on 16 vCPUs (Intel Xeon).", "r²SCAN+rVV10 first steps from several poses in the DFT code, 3 runs (76 atoms): 966 to 2,763 s each on 8 vCPUs (Intel Xeon).", "r²SCAN+rVV10 relaxation, 2 runs (76 atoms): 123 to 127 s each on 8 vCPUs (AMD EPYC, Intel Xeon).", "r²SCAN+rVV10 single point, 2 runs (76 atoms): 554 to 861 s each on 16 vCPUs (AMD EPYC).", "rev-vdW-DF2 and RPBE single points (76 atoms): 104 s on 8 vCPUs (Intel Xeon).", "HSE06 single point (76 atoms): 644 s on 16 vCPUs (AMD EPYC).", "run in the DFT code that needed more memory: 2,665 s on 16 vCPUs (AMD EPYC).", "ωB97M-V single point (76 atoms): 2,135 s on 32 vCPUs (AMD EPYC)."]}